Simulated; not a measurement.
{"formula": "CaSn3S4", "space_group": "Pm", "property": "band gap under pressure", "method": {"name": "r²SCAN+rVV10, from cells of slightly less and more volume with the shape and atoms relaxed, at 0 K", "program": "dft", "known_error": "In our tests of r²SCAN on nine mostly stiff crystals without moments, the gap's dE/d ln V was on average 1.0 eV from the measured one and its dE/dP 7 meV per GPa, though a soft crystal's error per GPa can be many times that."}, "notes": ["Its molecules, chains or layers are only weakly bound to one another, so the modulus, and any slope per GPa, is rough.", "The slopes leave out spin–orbit coupling, which can change them."], "caution": "Some of these results are doubtful; see the notes after them.", "values": {"gap_slope_with_pressure_meV_per_GPa": null, "gap_slope_with_log_volume_eV": null, "least_direct_gap_slope_with_log_volume_eV": null, "hydrostatic_bulk_modulus_GPa": 43.4}, "structure": {"cell": {"a": 4.204, "b": 4.015, "c": 11.444, "beta": 95.91}, "sites": [["Ca", "1a", 0, 0, 0], ["Sn", "1a", 0.1316, 0, 0.5137], ["Sn", "1b", 0.4754, 0.5, 0.745], ["Sn", "1b", 0.6082, 0.5, 0.2507], ["S", "1a", 0.1772, 0, 0.2558], ["S", "1a", 0.8878, 0, 0.7561], ["S", "1b", 0.4915, 0.5, 0.9761], ["S", "1b", 0.7225, 0.5, 0.4786]], "relaxed_in": "r²SCAN+rVV10", "starting_structure": "a calculated one from the Open Quantum Materials Database"}, "ground_state": {"method": "r²SCAN+rVV10", "program": "dft", "energy_above_hull_meV_per_atom": 56, "band_gap_eV": 0.57, "band_gap_with_spin_orbit_eV": 0.51, "magnetic_order": "none"}, "notes_on_the_results": {"notes": ["With 2% less and more volume (steps of 0.02 in ln V), and the shape and atoms relaxed, the pressure changes by +0.90 and −0.83 GPa, which is a bulk modulus of 43.4 GPa. Each 1% of volume changes a by 0.42%, b by 0.23% and c by 0.37%, and the angles too.", "The r²SCAN+rVV10 gap changes by −44 meV when squeezed and by +58 meV when stretched. Those make no single slope. The squeezed side alone gives a dE/d ln V of 2.21 eV and the stretched side 2.92, and neither counts as a result.", "The least direct gap changes by −17 meV when squeezed and by +28 meV when stretched. Those make no single slope. The squeezed side alone gives a dE/d ln V of 0.87 eV and the stretched side 1.39, and neither counts as a result.", "The remaining notes are on the crystal's structure and ground state.", "At its size, the gap in r²SCAN+rVV10 is typically 20 to 40% too narrow, by our tests, and can be under half the real one."]}, "run_times": {"this_property": ["r²SCAN+rVV10 relaxation in a fixed cell, 9 runs (8 atoms, 196 k-points): from 9 s (1 step) to 25 s (6 steps) on 16 vCPUs (AMD EPYC), summing to 2.7 min.", "r²SCAN+rVV10 single point with band energies, 3 runs (8 atoms): from 6 s (120 k-points, bands at 59 k-points) to 10 s (112 k-points, bands at 60 k-points) on 16 vCPUs (AMD EPYC), summing to 25 s.", "Together these used 50 vCPU-minutes."]}}